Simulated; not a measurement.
{"formula": "Y6ZnSe3S2", "space_group": "C2/m", "property": "electric field gradients and quadrupole couplings", "method": {"name": "r²SCAN", "program": "dft", "known_error": "In our tests on 74 crystals, 83 quadrupole couplings of various elements lay typically 10% from the measured ones, and within 25% four times in five, though small ones can be far off."}, "notes": ["The gradients are for atoms at rest. Vzz is the tensor's principal value of largest size. A coupling is the size of eQVzz/h, for the isotope's tabulated quadrupole moment Q (Stone, IAEA, INDC(NDS)-0833, 2021). A site's number counts its element's sites in the structure's order."], "caution": "Some of these results are doubtful; see the notes after them.", "structure": {"cell": {"a": 6.975, "b": 12.052, "c": 7.043, "beta": 109.17}, "sites": [["Y", "4i", 0.2527, 0, 0.7654], ["Y", "8j", 0.2434, 0.1655, 0.2348], ["Zn", "2a", 0, 0, 0], ["Se", "2d", 0, 0.5, 0.5], ["Se", "4h", 0, 0.1688, 0.5], ["S", "4g", 0, 0.334, 0]], "relaxed_in": "r²SCAN", "starting_structure": "a calculated one from the Alexandria database"}, "values": {"sites": {"Y1": {"Vzz_1e21_V_per_m2": -4.86, "asymmetry": 0.1}, "Y2": {"Vzz_1e21_V_per_m2": -5.07, "asymmetry": 0.05}, "Zn": {"Vzz_1e21_V_per_m2": 0.72, "asymmetry": 0.49, "Vzz_axis": "along b", "isotope": "67Zn", "quadrupole_coupling_size_MHz": 2.11, "highest_NQR_line_MHz": 0.607}, "Se1": {"Vzz_1e21_V_per_m2": 3.43, "asymmetry": 0.7}, "Se2": {"Vzz_1e21_V_per_m2": 1.73, "asymmetry": 0.98}, "S": {"Vzz_1e21_V_per_m2": 0.53, "asymmetry": 0.19, "isotope": "33S", "quadrupole_coupling_size_MHz": 0.894, "highest_NQR_line_MHz": 0.45}}}, "ground_state": {"method": "r²SCAN", "program": "dft", "energy_above_hull_meV_per_atom": 0, "magnetic_order": "none"}, "notes_on_the_results": {"notes": ["At Zn, a coarser mesh of k-points changes the gradient by 11%.", "At Y1, Y2, Se1, Se2 and S, a coarser mesh of k-points may change the gradient by up to a quarter, or by 0.04 × 10²¹ V/m² where it is small.", "Where the asymmetry is near 1, Vzz's sign and axis say little."]}, "run_times": {"this_property": ["r²SCAN single point with electric field gradients, 2 runs (12 atoms): 17 s (288 k-points) and 25 s (9×9×9 k-mesh) on 16 vCPUs (AMD EPYC)."]}}